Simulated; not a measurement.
{"formula": "GaSe2", "space_group": "P1", "property": "point defect", "of": {"defect": "O on Se's site", "site": ["Se", "1a", 0.8427, 0.4184, 0.9709]}, "method": {"name": "r²SCAN+rVV10 supercell at one k-point, searched from several starting structures in PBEsol, corrected for its size, and set against HSE06's band edges", "program": "VASP 6.6.1, with our DFT code for the band edges and the permittivity, and pydefect 0.10.1 for the correction"}, "notes": ["Charges from +2 to −2 were calculated, in a supercell of 48 atoms whose images lie 10.6 Å apart. There, at one mean-value k-point, away from Γ, VASP relaxed 19 defect structures with PBEsol, and then, with r²SCAN+rVV10, the best at each charge that the defect held. A relaxation stops, often at its first step in the second functional, once it is predicted to gain under 4 meV more in the first or 8 meV in the second, and that gain is counted. One that runs out of steps may have up to 50 meV left. The size correction (after Kumagai and Oba) uses a static permittivity of 8.3 to 17.6 by axis. Of three sites it is on the one that is lowest at a charge of 0, by 0.68 and 0.69 eV in PBEsol. Its other charges were started only there, and on another site its levels may differ. Of the four sites that Se has, only three were calculated."], "caution": "Some of these results are doubtful; see the notes after them.", "values": {"host_band_gap_eV": 1.6, "stable_charges": [0, -1], "transition_levels": [{"charges": "0/-1", "above_valence_band_eV": 1.23, "below_conduction_band_eV": 0.37}], "formation_energy_with_fermi_level_at_valence_band_top_eV": {"+1": 1.19, "0": 1.04, "-1": 2.28, "-2": 4.13}, "formation_energy_with_fermi_level_in_mid_gap_eV": 1.04, "growth_for_these_energies": {"favours_the_defect": "most", "chemical_potentials_from_elements_at_0_K_eV": {"O": -2.42, "Se": 0.0}, "in_equilibrium_with": ["the phases into which the crystal would decompose, in its place", "solid Ga₂Se₃ from the Materials Project", "solid Ga₂O₃ from the Materials Project"]}, "unpaired_electrons": {"0": 0, "-1": 1}, "capture_of_a_carrier": {"charge_before": -1, "captures": "hole", "zero_phonon_line_eV": 1.23, "relaxation_energy_eV": 0.38, "mean_phonon_energy_meV": 23, "huang_rhys_factor": 16.7, "classical_barrier_to_nonradiative_capture_eV": 0.47, "emission_peak_if_radiative_eV": 0.85, "emission_width_at_300_K_eV": 0.34}}, "structure": {"cell": {"a": 3.849, "b": 6.041, "c": 6.901, "alpha": 69.54, "beta": 87.06, "gamma": 81.91}, "sites": [["Ga", "1a", 0, 0, 0], ["Ga", "1a", 0.324, 0.582, 0.739], ["Se", "1a", 0.1234, 0.9949, 0.6667], ["Se", "1a", 0.4014, 0.4863, 0.4292], ["Se", "1a", 0.4973, 0.8919, 0.2387], ["Se", "1a", 0.8427, 0.4184, 0.9709]], "relaxed_in": "r²SCAN+rVV10", "starting_structure": "a calculated one from the Alexandria database"}, "ground_state": {"method": "r²SCAN+rVV10", "program": "our DFT code", "energy_above_hull_meV_per_atom": 82, "magnetic_order": "none"}, "notes_on_the_results": {"notes": ["Aligned by the mean electrostatic potential, HSE06's valence-band top lies 0.31 eV below r²SCAN+rVV10's, and its conduction-band bottom 0.25 eV above r²SCAN+rVV10's, whose gap is 1.04 eV with the supercell's settings. Unless it is said below, a deep level stays put while those edges move, so its depth changes by that edge's shift.", "No positive state was found to be stable in the gap (though the crossing (+1/0) lies only 0.15 eV inside the valence band).", "At a charge of 0, it has 3 Ga at 1.95 to 1.98 Å, where Se had 3 Ga at 2.45 to 2.49 Å, and lies 0.7 Å off the site. At a charge of −1, with one unpaired electron and 50% of the atoms' spin on one Se, it has 3 Ga at 1.94 to 1.97 Å, where Se had 3 Ga at 2.45 to 2.49 Å, and lies 0.7 Å off the site.", "At a charge of −2 it or the atoms near it can rearrange, but the best such structure that was found misses being stable by 0.26 eV where it comes nearest: it has 2 Ga at 1.85 Å, where Se had 3 Ga at 2.45 to 2.49 Å (of which 1 Ga is now 3.39 Å away), and lies 1.2 Å off the site, and one Ga atom has moved 1.1 Å towards the defect's site.", "These energies put the crystal 82 meV per atom above its competing phases of other formulas, so it is taken as level with them, which narrows the chemical potentials' range or fixes them.", "At a charge of −1 the defect can capture a hole from the valence-band top, which frees 1.23 eV. The atoms then move, by 4.7 amu^½ Å in mass-weighted distance, and give 0.38 eV to phonons, so the emission peaks at 0.85 eV. Of that relaxation, 0.04 eV is the correction for the cell's size, mostly for the ions' polarisation beyond it. The motion and its forces are only those within the cell. By the forces that set off that motion, the phonons' mean energy is 23 meV, and so the Huang–Rhys factor is 17. That makes the band 0.22 eV wide at half its height in the cold, and 0.34 eV at 300 K. The two states' parabolas cross 0.47 eV up, which is the classical barrier to capture without light. Any error in HSE06's gap passes into these energies. Stiff modes rule the phonons' mean energy, so the Huang–Rhys factor is a lower bound. In our tests in GaN, this method's emission peaks were 0.15 to 0.9 eV too low.", "O₂ is taken as no richer than at 1000 K and 1 bar, and all else is at 0 K. No growth is in equilibrium with so unstable a crystal. Its own atoms' chemical potentials are on average 0.08 eV higher than those that are used, and one element's may be many times that, which would shift the formation energies, but not the levels.", "At a charge of +1, where it isn't stable, the last carriers may be the band's own, which only so small a cell holds near the defect. An electron that might trap itself beside it wasn't sought. Only the nearest neighbours are listed, so longer bonds may be left out.", "The remaining notes are on the crystal's structure and ground state.", "At its size, the gap in r²SCAN+rVV10 is typically 20 to 40% too narrow, by our tests, and can be under half the real one."], "on_the_method": {"known_error": "This sort of defect wasn't checked systematically, but donors' levels deeper than 0.1 eV were 0.4 eV from measured ones on average, and anion vacancies' 0.6 eV; formation energies were 0.5 eV off for Schottky and Frenkel pairs, nearly all in halides, and a like calculation of neutral oxygen vacancies was 0.8 eV off."}}, "run_times": {"this_property": ["Our DFT code, r²SCAN single point, 2 runs (6 atoms): 13 s (72 k-points) and 30 s (280 k-points) on 4 vCPUs (AMD EPYC).", "Our DFT code, r²SCAN single point with band energies, 3 runs (6 atoms, 72 k-points): from 17 s (bands at 75 k-points) to 27 s (bands at 216 k-points) on 4 vCPUs (AMD EPYC), summing to 66 s.", "Our DFT code, HSE06 single point with band energies (6 atoms, 112 k-points, bands at 4 k-points): 2.2 min on 16 vCPUs (AMD EPYC).", "Our DFT code, r²SCAN single point with band energies (6 atoms, 144 k-points, bands at 4 k-points): 24 s on 4 vCPUs (Intel Xeon).", "Our DFT code, r²SCAN DFPT Γ-point phonons, permittivity and Born charges with their ground state (6 atoms, 160 k-points, 576-point k-mesh for the density and further k-points of its own for the field's response): 1.9 min on 16 vCPUs (AMD EPYC).", "pydefect, finite-size charge corrections, 17 runs: 2 to 3 s each on 4 vCPUs, summing to 36 s.", "Its runs, timed or not, include those on the perfect crystal, and any on an element, but not those behind its hull of competing phases."]}}